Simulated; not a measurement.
{"formula": "Y3AlO", "space_group": "Cmcm", "property": "relaxed structure and formation energy", "method": {"name": "r²SCAN", "program": "dft", "known_error": "On compounds other than oxides and halides in our tests, it missed measured formation enthalpies by 0.06 eV per atom and volumes by 1.6% on average. Its competing phases and elements may have used any of our builds. Put on one zero, their energies agreed within 0.13 meV per atom in nine of ten, but about one magnetic run in fifty ended in another state."}, "notes": ["A learned potential took the relaxation's first steps, and DFT finished it. No distortion of lower symmetry was looked for, except any that an order of spins or orbitals brings, so the crystal may be unstable against one.", "In our tests the cohesive energies of 22 transition metals missed by 0.4 eV per atom on average, and a compound carries its elements' errors in proportion.", "The states at the Fermi level are averaged over about 0.1 eV.", "A label such as Y1 counts that element's sites, in the structure's order.", "The formation energy is relative to hcp Y (ferromagnetic in r²SCAN, unlike the real metal; the moments lower that metal by about 40 meV per Y atom), fcc Al and O₂ molecules."], "structure": {"cell": {"a": 3.636, "b": 12.391, "c": 9.582}, "sites": [["Y", "4c", 0, 0.046, 0.25], ["Y", "8f", 0, 0.3724, 0.0442], ["Al", "4c", 0, 0.7456, 0.25], ["O", "4a", 0, 0, 0]], "relaxed_in": "r²SCAN", "before_relaxation": {"source": "a calculated one from the Alexandria database", "space_group": "Cmcm", "cell": {"a": 3.647, "b": 12.461, "c": 9.589}, "sites": [["Y", "4c", 0, 0.0465, 0.25], ["Y", "8f", 0, 0.3726, 0.0455], ["Al", "4c", 0, 0.7435, 0.25], ["O", "4a", 0, 0, 0]]}}, "values": {"formation_energy_eV_per_atom": -1.462, "energy_above_hull_meV_per_atom": 30, "cohesive_energy_eV_per_atom": 5.22, "band_gap_eV": 0.0, "states_at_fermi_level_per_eV_per_atom": 0.45, "unenhanced_sommerfeld_coefficient_mJ_per_K2_per_mol_of_atoms": 1.07, "density_g_per_cm3": 4.76, "volume_Å3_per_atom": 21.59, "magnetic_order": "antiferromagnetic", "kind_of_order_is_decided_in_this_method": true, "net_moment_μB_per_formula_unit": 0.0, "dimensions_of_bonding": 3, "is_polar": false, "nearest_neighbours_Å": {"Y–O": 2.45, "Y–Al": 3.07}, "neighbours": {"Y1": "2 O at 2.46 Å (153° apart), 3 Al (2 at 3.07 and 1 at 3.72 Å) and 10 Y (4 at 3.44, 4 at 3.50 and 2 at 3.64 Å)", "Y2": "2 O at 2.45 Å (96° apart), 3 Al (2 at 3.11 and 1 at 3.18 Å) and 9 Y at 3.27 to 3.64 Å", "Al": "9 Y (8 at 3.07 to 3.18 and 1 at 3.72 Å) and 2 Al at 3.64 Å", "O": "6 Y (4 at 2.45 and 2 at 2.46 Å) [OY₆ octahedron, angles 84 to 96°]"}, "lowest_mixture_of_other_formulas": [{"formula": "Y2Al", "space_group": "Pnma", "share_of_atoms": 0.6, "formation_energy_eV_per_atom": -0.336, "structure_is_from": "the Materials Project"}, {"formula": "Y2O3", "space_group": "Ia-3", "share_of_atoms": 0.333, "formation_energy_eV_per_atom": -3.871, "structure_is_from": "the Materials Project"}, {"formula": "Y", "share_of_atoms": 0.067}], "energy_above_that_mixture_meV_per_atom": 30}, "notes_on_the_results": {"notes": ["The hull is built from a list of measured and predicted phases of these elements, in the same method. Most of those were relaxed by a learned potential and then loosely by DFT, which in a few left the potential's cell as it was. Unlike the crystal, the competing phases and elements weren't searched for opposed orders of spins that no one atom holds, which could lower some of them.", "Another structure of this formula, one built by analogy with a form of La₃AlO, in space group Pm-3m, lies 18 meV per atom below the crystal. That structure has a formation energy of −1.480 eV per atom and 21.0 Å³ per atom, and is listed with 5 atoms in its primitive cell. On its own mesh of k-points, that structure's gap is zero in r²SCAN.", "Each spin is spread over several atoms or lies between them. The spin density's absolute value adds up to 1.20 μB per formula unit, and the moments within atomic spheres, without their signs, to 0.27. The state that counts as parallel spins has a net moment of 0.64 μB per formula unit. DFT often gives a metal weak moments that the real one lacks, so this one's may not be real."]}, "run_times": {"relaxation_and_ground_state": ["The learned potential PET-MAD, first guess at the structure, which DFT may not use (10 atoms): 9 s on 4 vCPUs (Intel Xeon).", "r²SCAN single point, 25 runs: from 9 s (10 atoms, 160 k-points, light settings) to 2.8 min (20 atoms, 216 k-points, spin-polarised) on 4 vCPUs, summing to 20 min.", "r²SCAN single point, 4 runs (spin-polarised): from 10 s (20 atoms, 80 k-points, light settings) to 31 s (20 atoms, 96 k-points, light settings) on 16 vCPUs (AMD EPYC), summing to 80 s.", "r²SCAN relaxation, 6 runs: from 13 s (10 atoms, 160 k-points, 4 steps) to 76 s (20 atoms, 216 k-points, spin-polarised, 4 steps) on 16 vCPUs, summing to 2.8 min.", "r²SCAN relaxation (20 atoms, 80 k-points, spin-polarised, 5 steps): 2.9 min on 4 vCPUs (Intel Xeon).", "r²SCAN single point with band energies (20 atoms, 216 k-points, bands at 117 k-points, spin-polarised): 2.0 min on 16 vCPUs (Intel Xeon).", "Together these used 3.2 vCPU-hours."]}}